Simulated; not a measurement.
{"formula": "GdMgCu", "space_group": "P-62m", "property": "Bader charges", "method": {"name": "r²SCAN, with Bader's analysis of the density", "program": "our DFT code", "known_error": "In our tests on over 100 crystals, our DFT code's and VASP's mean charges of an element differed by 0.01 e in the median, and by about 0.3 e at most, in perchlorates, where our DFT code's match a calculation with all the electrons."}, "notes": ["Sites are numbered by element in the order of the structure's list, and are given only where an element's atoms differ by 0.05 e or more.", "A Bader charge is not an oxidation state: in a salt it's usually smaller, and in an alloy it also counts how the atoms share the space.", "Our own script averages the atoms' charges, and gives any maximum of the density on a bond between two like atoms of a non-metal or metalloid to those atoms.", "Electrons between the atoms, as in an electride, count as an atom's unless the density has a maximum there.", "The remaining notes are on the crystal's structure and ground state.", "r²SCAN can choose the wrong magnetic order in a metal."], "structure": {"cell": {"a": 7.402, "c": 4.114}, "sites": [["Gd", "3f", 0.4101, 0, 0], ["Mg", "3g", 0.7579, 0, 0.5], ["Cu", "1a", 0, 0, 0], ["Cu", "2d", "1/3", "2/3", 0.5]], "relaxed_in": "r²SCAN", "starting_structure": "a calculated one from the Open Quantum Materials Database"}, "values": {"mean_charges_e": {"Gd": 1.23, "Mg": 1.22, "Cu": -2.45}, "charges_of_unlike_sites_e": {"Cu1": -2.95, "Cu2": -2.2}, "mean_basin_volumes_Å3": {"Gd": 21.5, "Mg": 9.2, "Cu": 34.3}}, "ground_state": {"method": "r²SCAN", "program": "our DFT code", "energy_above_hull_meV_per_atom": 4, "magnetic_order": "ferromagnetic"}, "run_times": {"this_property": ["Our DFT code, r²SCAN single point with Bader charges (9 atoms, 576 k-points, spin-polarised): 3.8 min on 4 vCPUs (Intel Xeon)."]}}